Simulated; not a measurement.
{"formula": "RaPb(BO3)2", "space_group": "R-3", "property": "relaxed structure and formation energy", "method": {"name": "r²SCAN", "program": "dft", "known_error": "On oxides and halides in our tests, it missed measured formation enthalpies by 0.07 eV per atom and volumes by 1% on average."}, "notes": ["A learned potential took the relaxation's first steps, and DFT finished it. No distortion of lower symmetry was looked for, except any that an order of spins or orbitals brings, so the crystal may be unstable against one.", "The values with spin–orbit coupling rest on a further run, with no atom moved. All the others leave it out. In our tests on four compounds of Pb, formation energies lay 0.12 eV per atom below measured enthalpies on average without the coupling, and 0.03 below with it.", "The hull is built from a list of measured and predicted phases of these elements, in the same method. Most of those were relaxed by a learned potential and then loosely by DFT, which in a few left the potential's cell as it was.", "Without spin–orbit coupling, which lowers free atoms of Tl, Pb, Bi and Po, the cohesive energy is too high.", "The formation energy is relative to bcc Ra, fcc Pb, α-rhombohedral B and O₂ molecules.", "Our list of phases has no other structure of this formula, so none was compared.", "Nearly all the compounds of Ra from which the hull is built are copies of like elements' compounds, so a missing competing phase is likelier than usual.", "Radium has no stable isotope, so this crystal is radioactive.", "The gap in r²SCAN is typically 20 to 30% too narrow, by our tests."], "structure": {"cell": {"a": 5.152, "c": 18.582}, "sites": [["Ra", "3a", 0, 0, 0], ["Pb", "3b", 0, 0, 0.5], ["B", "6c", 0, 0, 0.2312], ["O", "18f", 0.044, 0.4297, 0.9022]], "relaxed_in": "r²SCAN", "before_relaxation": {"source": "a guess, made by putting other elements into another crystal's structure, with its cell estimated from like compounds, by learned potentials and a fit to DFT's volumes", "space_group": "R-3", "cell": {"a": 5.172, "c": 18.412}, "sites": [["Ra", "3a", 0, 0, 0], ["Pb", "3b", 0, 0, 0.5], ["B", "6c", 0, 0, 0.2335], ["O", "18f", 0.0449, 0.4278, 0.9037]]}}, "values": {"formation_energy_eV_per_atom": -2.291, "energy_above_hull_meV_per_atom": 0, "cohesive_energy_eV_per_atom": 5.66, "band_gap_eV": 2.41, "gap_is_direct": false, "least_direct_gap_eV": 2.78, "density_g_per_cm3": 6.42, "volume_Å3_per_atom": 14.24, "magnetic_order": "none", "formation_energy_with_spin_orbit_eV_per_atom": -2.263, "band_gap_with_spin_orbit_eV": 2.42, "least_direct_gap_with_spin_orbit_eV": 2.79, "dimensions_of_bonding": 3, "is_polar": false, "nearest_neighbours_Å": {"B–O": 1.38, "Pb–O": 2.17, "Ra–O": 2.78}, "neighbours": {"Ra": "6 O at 2.78 Å [RaO₆ octahedron, angles 82 to 98°; 6 more O at 3.56 Å]", "Pb": "6 O at 2.17 Å [PbO₆ octahedron]", "B": "3 O at 1.38 Å", "O": "1 B at 1.38 Å, 1 Pb at 2.17 Å (B–O–Pb 128°) and 1 Ra at 2.78 Å"}, "lowest_mixture_of_other_formulas": [{"formula": "RaB2O4", "space_group": "R-3c", "share_of_atoms": 0.7, "formation_energy_eV_per_atom": -2.853, "structure_is_by_analogy": true}, {"formula": "PbO2", "space_group": "P4_2/mnm", "share_of_atoms": 0.3, "formation_energy_eV_per_atom": -0.964, "structure_is_from": "the Materials Project"}], "energy_above_that_mixture_meV_per_atom": -5}, "notes_on_the_results": {"notes": ["Through its 6 O, Ra shares corners with 6 Pb and 6 B. Through its 6 O, Pb shares corners with 6 Ra and 6 B. Through its 3 O, B shares corners with 3 Ra and 3 Pb.", "The relaxed crystal is itself among the listed phases, one built by analogy with a form of BaPbB₂O₆.", "No moments survive from a start with parallel spins.", "The band gap is indirect, from the zone-boundary point k = (0.5, 0, 0.5) to Γ. The least direct gap lies at Γ. Here k is in the reciprocal axes of the conventional cell."]}, "run_times": {"relaxation_and_ground_state": ["The learned potential PET-MAD, first guess at the structure, which DFT may not use (10 atoms): 10 s on 4 vCPUs (Intel Xeon).", "r²SCAN single point, 3 runs (10 atoms): from 5 s (50 k-points) to 34 s (81 k-points, spin-polarised) on 4 vCPUs (Intel Xeon), summing to 56 s.", "r²SCAN relaxation (10 atoms, 81 k-points, 8 steps): 52 s on 4 vCPUs (Intel Xeon).", "r²SCAN single point with band energies, 2 runs (10 atoms, 81 k-points): 10 s (bands at 42 k-points) and 23 s (bands at 89 k-points) on 4 vCPUs (Intel Xeon).", "r²SCAN+SOC single point with band energies (10 atoms, 50 k-points, bands at 9 k-points): 40 s on 4 vCPUs (Intel Xeon).", "Together these used 13 vCPU-minutes."]}}